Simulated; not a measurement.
{"formula": "BaB6", "space_group": "Pm-3m", "property": "vacancy", "of": {"defect": "Ba vacancy", "charge": 0}, "method": {"name": "r²SCAN supercell, relaxed in a fixed cell", "program": "dft", "known_error": "In 25 pure metals the vacancy's energy was 0.3 eV from the measured one on average and up to 1.1 eV off; no alloy or metallic compound was checked, and of magnetic compounds only two oxides, whose O vacancies were 0.3 and 0.9 eV too high."}, "notes": ["It is in a supercell of 84 atoms that repeats every 10.5 Å.", "In the compound the chemical potential of Ba is at most its element's, and wherever it is lower, the vacancy costs less by as much."], "caution": "Some of these results are doubtful; see the notes after them.", "values": {"formation_energy_with_its_atom_put_in_its_element_eV": 6.13, "the_same_with_no_atom_moved_eV": 6.27, "element_as": "bcc Ba (space group Im-3m)", "change_of_net_moment_muB": 0.0}, "structure": {"cell": {"a": 4.268}, "sites": [["Ba", "1a", 0, 0, 0], ["B", "6f", 0.2058, 0.5, 0.5]], "relaxed_in": "r²SCAN", "starting_structure": "a measured one from the Crystallography Open Database"}, "ground_state": {"method": "r²SCAN", "program": "dft", "energy_above_hull_meV_per_atom": 0, "magnetic_order": "none"}, "notes_on_the_results": {"notes": ["Relaxing moves the nearest atoms: 24 B by 0.01 Å inwards.", "The defect shifts the Fermi level of so small a cell, so the energy can lie 0.5 eV above a lone defect's.", "A learned potential (PET-OMat) gave DFT its first guess, and found no other low minimum by pushing the atoms around this vacancy.", "The remaining notes are on the crystal's structure and ground state.", "The ground state's bands, in r²SCAN, touch or overlap only slightly, and that functional can close a real gap."]}, "run_times": {"this_property": ["The learned potential PET-OMat, relaxations of a supercell with a vacancy (83 atoms, 1 defect position): 64 s on 16 vCPUs (AMD EPYC).", "r²SCAN relaxation in a fixed cell, 2 runs (18 k-points): 23 s (83 atoms, 5 steps) and 24 s (84 atoms, 4 steps) on 16 vCPUs (AMD EPYC).", "r²SCAN single point, 4 runs (83 atoms): from 18 s (18 k-points) to 40 s (18 k-points, spin-polarised) on 16 vCPUs (AMD EPYC), summing to 2.1 min.", "r²SCAN single point, 2 runs (7 atoms): 5 s (432 k-points) and 6 s (216 k-points) on 4 vCPUs (AMD EPYC).", "Together these used 64 vCPU-minutes.", "Its runs, timed or not, include those on the perfect crystal, but not any shared ones behind its element's energy."]}}